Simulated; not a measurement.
{"material": "amorphous SiO₂/largely crystalline HfO₂ with an oxide layer of W", "family": "dipole layers between amorphous silica and largely crystalline hafnia", "design": {"dopant": "W", "codopant": null, "share": 50}, "added_cations_1e14_per_cm2": {"W": 7.26}, "method": "Learned potentials made this structure. NEP89 quenched the two films, and PET-MAD relaxed them, and then, with every mass set to 25 u, melted the middle of the stack at 5000 K, held it at 3200 K for 4.5 ps, cooled it to 1400 K in 9 ps and then to 100 K, and relaxed it. r²SCAN in our DFT code at 500 eV (PAW, Γ point, dipole correction) then relaxed it for up to 12 steps, towards 0.12 eV/Å. Atoms tagged 0 stayed where the potentials put them, and those tagged 2 moved as one body. The undoped stacks' and crystalline oxides' values were calculated beforehand in our DFT code, with the same PAW files. A threshold shift is the vacuum step of a blank, which is the same stack with a layer of HfO₂, less this stack's. Each film's order is measured by the strongest Bragg peak of its outermost 12 cations, which is 1 in a perfect crystal. With only that many atoms, even a glass has a sizeable peak by chance. They are mostly atoms that are held during the melt, so either film can be less ordered nearer the layer. A cell counts only if a chain of bonds to oxygen joins the silica to the hafnia. By our own rule, a bond is within 1.25 times the sum of two covalent radii, or 3.1 Å for Ag, Cd, Hg, Tl, Pb, Bi and Po. This test wasn't applied to the blank's cells, or to those of the check against measurements.", "check_against_measurements": {"summary": "This method missed its check against measured shifts twice. At first, against the stack with no layer, only three of La, Al, Y, Mg and Sc had the right sign, where four were asked. The blank was brought in after that, and Ti, Ta, Sr and three lanthanides were tried, the last with Y standing in for them in the melt. Differences between layers were then 0.32 V off (root mean square), where 0.25 was allowed and predicting no change gives 0.44. Against the blank, ten of the 11 shifts were too negative, and two of the three measured as positive weren't reproduced. The most negative shift was about twice the largest reported for it, and for the four new elements with negative measured shifts, differences were no better than predicting none. So the check supports a large change's direction, and not its size. Most measured doses are unknown, and two values are inferred from abstracts. The other elements, and the gap, thickness and energy, are unchecked.", "properties": {"threshold shift": {"bar": "missed, with differences between layers 0.32 V off, where 0.25 was allowed and predicting no change gives 0.44, and two of three measured positive shifts not reproduced", "least_change_taken_as_resolved": "0.75 V"}}}, "limits": "There is no silicon channel, gate metal or fixed charge, and the layer was put at the interface by hand. The potentials have no explicit long-range electrostatics. PET-MAD's energies favour large dipoles more than r²SCAN's do, so it probably exaggerates differences between layers. The slab's free faces can set its gap. The melt's height is fixed by an assumed volume for each oxide, which the added thickness mostly repeats.", "zero_of_the_shifts": "The blank only adds HfO₂ to HfO₂, which should shift nothing, yet its vacuum step lies 0.26 ± 0.05 V from that of the stack with no layer, for an unknown cause. So the zero of these shifts is unsure by about that much, and those from the blank were mostly more negative than the measured ones.", "cells": 119, "threshold_shift_V": {"mean": -0.324, "standard_error": 0.077}, "added_thickness_angstrom": {"mean": 4.375, "standard_error": 0.027}, "slab_gap_r2SCAN_plus_HSE06_opening_eV": {"mean": 3.535, "standard_error": 0.052}, "energy_per_cation_from_crystalline_oxide_eV": {"mean": 0.213, "standard_error": 0.031}, "single_cells_shifts_V": [-0.93, -0.86, 0.13, -0.53, -0.78, -0.86, -1.46, -0.7, -1.79, 1.49, 0.54, -1.74, -1.41, 0.07, -1.05, -0.64, -0.4, 0.17, -0.43, 2.22, -0.28, 0.63, -0.95, 0.23, 0.56, -1.66, -0.98, -0.89, -0.44, -0.11, 1.53, -0.26, -0.8, -0.07, -0.12, -0.03, 0.4, 0.04, -0.06, -0.62, -1.16, -0.67, 0.33, 0.36, 0.26, -1.03, -0.56, -1.56, -0.08, 0.92, 0.21, 0.45, 0.12, -1.78, 0.58, 0.45, 2.14, -0.56, -0.48, -1.41, -1.38, -0.14, -0.37, 0.23, 0.84, -0.42, -0.35, 0.8, -0.09, 0.25, -0.99, -2.52, -0.5, 0.26, -1.49, -0.02, -1.04, -0.28, -0.05, -0.56, -0.44, -0.26, -0.39, -0.39, -1.16, -0.92, 0.49, -0.32, -2.17, 0.36, 1.22, 0.5, 0.16, -1.53, -1.47, -0.28, -0.76, 0.8, -0.81, -0.61, 0.51, -0.27, -0.02, 0.51, -0.64, 0.43, -2.17, 0.55, -0.66, -0.2, -0.4, -0.96, 0.32, -2.05, 0.45, -0.79, -0.59, -0.65, 0.2], "report": "Means over 119 cells, each ± its standard error. Learned potentials melted, quenched and relaxed them, and r²SCAN relaxed their middles further.\nLeft out: 8 because no chain of bonds joined the silica to the hafnia; 1 because an atom of the melt reached an outer face.\nThreshold shift from the blank: −0.32 ± 0.08 V. Single cells scatter by 0.84 V, with quartiles of −0.83, −0.35 and +0.24 V.\nThat is a dipole of −0.12 ± 0.03 D for each added cation, counted positive where the hafnia's side is positive.\nFrom the stack with no layer, the shift would be −0.08 ± 0.08 V. The check against measurements didn't settle which zero is better.\nFormal ionic charges on the same atoms, with no electronic screening, would give −0.52 ± 0.40 V from the blank.\nIn 4 of the cells, HSE06 at fixed atoms moves the shift by −0.04 ± 0.03 V. That isn't included.\nNo measured shift was compared for W.\nW: effective coordination number 4.4, with W–O bonds of 1.83 Å. Of its oxygens, 16% also bind Si and 52% Hf. Its depths have a standard deviation of 2.0 Å.\nAgainst the stack with no layer, Si–O–Si bridges change by +1.2 ± 0.2 a cell, and oxygens on just one Si by −2.2 ± 0.3. Against the blank, whose HfO₂ itself opens about two bridges, they change by +3.2 ± 0.2 and −6.3 ± 0.3.\nIn 28 of the 119 cells in the mean, cutting 3 bonds or fewer would part the two films. The other 91 have a mean shift of −0.38 ± 0.09 V.\nThe outermost cations' strongest Bragg peak has a median of 1.00 in the hafnia and 0.58 in the silica.\nThickness added to the stack with no layer: +4.37 ± 0.03 Å. The melt was held 4.14 Å taller, by an assumed 57.0 Å³ for each added cation with its oxygen, so this thickness mostly repeats an input.\nGap of the whole slab: 3.53 ± 0.05 eV, against 5.10 in the blank. It is r²SCAN's mean of 2.50 eV, plus the 1.03 eV that HSE06 adds in 4 of the cells.\nIn r²SCAN the highest filled state lies 95% on O, with 42% in the two unmelted outer layers. In r²SCAN the lowest empty state lies 58% on W, 38% on O, with 0% in the two unmelted outer layers. A state's shares are as our DFT code divides it among the atoms, and another division would give other shares.\nEnergy to take in a cation from WO₃ (space group 14, relaxed in r²SCAN in VASP): +0.21 ± 0.03 eV. It includes what the fast quench leaves in the glass.\nr²SCAN's root mean square force on the melted atoms was 0.21 eV/Å before it relaxed them. The largest force left in a cell has a median of 0.11 eV/Å, and is at most 1.46.", "run_times": ["melt and quench of 2 cells with the learned potential PET-MAD, 64 runs (176 atoms): 2,266 to 5,828 s each on 4 vCPUs (AMD EPYC, Intel Xeon).", "r²SCAN relaxation in our DFT code, 126 runs (176 atoms): 113 to 816 s each on 16 vCPUs (AMD EPYC, Intel Xeon).", "HSE06 single point in our DFT code, 4 runs (176 atoms): 574 to 992 s each on 16 vCPUs (AMD EPYC, Intel Xeon).", "r²SCAN relaxation in our DFT code (176 atoms): 554 s on 16 vCPUs (AMD EPYC)."]}